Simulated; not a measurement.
{"material": "amorphous Sb₅₂Te₄₈", "family": "selector and phase-change alloys", "design": {"base": "Te", "second": "Sb", "second_percent": 52, "third": null, "third_percent": 0, "fourth": null, "fourth_percent": 0}, "nominal_atomic_percent": {"Sb": 52.0, "Te": 48.0}, "method": "One cell of this glass, which learned potentials quenched from the melt and DFT then relaxed. One cell's values scatter about the glass's. The melts were cooled under a load, which was chosen to bring six trial glasses near their measured densities. So fast a quench leaves more disorder than a real glass has, and the composition may really crystallise or unmix. The cells were relaxed in r²SCAN+rVV10 at one k-point, without spin, first by VASP and then more tightly by our DFT code, which moved this cell's atoms by up to 0.14 Å. The density, the neighbours, the spectrum and HSE06's levels are our DFT code's, of the cells as it left them. The moduli, the formation energy and any dielectric constant are VASP's, of the cells as VASP had left them. A cell counts as relaxed if no force is over 0.15 eV/Å. A learned potential proposes how the ions follow a strain or a field, and directions in which it slides are pinned. That can leave one cell's modulus a fifth too high. The moduli are Voigt's averages, an upper bound. Neighbours are counted within 0.4 Å of the sum of their covalent radii but not across four-membered rings, and their means are over the atoms. The mean bond length averages each kind of bond's median. The formation energy is from the elements' crystals and molecules, whose runs had their own cutoff and k-meshes, with no correction. The electrons' responses are plain r²SCAN's. The spectrum is our DFT code's, of independent electrons on a 2×2×2 mesh, with the empty bands raised by HSE06's shift. Tauc's line is fitted where α is 100,000 to 400,000 per cm. The index is at 1550 nm, from that spectrum alone. The index leaves out the defects' absorption, below the Tauc gap or under 0.25 eV in r²SCAN. A nearly gapless cell's index can be a fifth from the others'. In plain r²SCAN this cell's gap is 0.38 eV at Γ, but 0.19 eV on the spectrum's mesh, so a gap at Γ overstates its band gap.", "check_against_measurements": {"summary": "Against measurements on chalcogenide films and glasses, this method's mean error, and its root-mean-square error in a change, were: density 3% low and 4% (32 cases, and 1 with no value); Young's modulus 14% low and 20% (32 cases); index 7% high and 11% (18 cases); dielectric constant κ 4% high and 24% (8 cases, and 2 with no value); Tauc gap 22% low and 29% (27 cases). Over amorphous materials of all sorts, they were 1% high and 2% for 50 bond lengths, and 1% high and 13% for 53 coordination numbers. Between like materials the Tauc gap did no better than predicting no change. There were too few cases to judge dielectric constant κ. No formation energy or thermal conductivity was compared. The check didn't have our DFT code's relaxation, spectra and levels, so the errors with those are untested.", "properties": {"density": {"bar": "met", "least_change_taken_as_resolved": "10%"}, "Young's modulus": {"bar": "missed, with an error in a change of 20%, against a bar of 13% and 44% for predicting no change", "least_change_taken_as_resolved": "22%"}, "refractive index": {"bar": "missed, with an error in a change of 11%, against a bar of 3.5% and 22% for predicting no change", "least_change_taken_as_resolved": "13%"}, "mean bond length": {"bar": "missed, with an error in a change of 2.7% among films, against a bar of 2% and 22% for predicting no change", "least_change_taken_as_resolved": "4%"}, "mean coordination number": {"bar": "missed, with an error in a change of 13% (15% among films), against a bar of 10% and 69% for predicting no change", "least_change_taken_as_resolved": "17%"}}, "failed": {"Tauc gap, between like materials": "an error in a change of 29%, against a bar of 9% and 24% for predicting no change"}}, "atoms_in_the_cell": {"Sb": 52, "Te": 48}, "density_g_per_cm3": 5.837, "youngs_modulus_gpa": null, "mean_coordination": 2.62, "mean_bond_length_angstrom": 2.887, "formation_energy_ev_per_atom": 0.039, "refractive_index": 5.21, "tauc_gap_ev": 0.407, "bulk_modulus_gpa": null, "shear_modulus_gpa": null, "hse06_gap_between_levels_at_gamma_ev": 0.54, "failures": ["It gave no response to a field. As VASP had left it, its Born charges missed their sum rule by over 0.1 e an atom, as a stalled run's can, and it is left out."], "structure_from_the_learned_potential": {"cubic_cell_side_angstrom": 14.935, "positions_angstrom": {"Sb": [[7.611, 3.402, 11.513], [12.696, 6.915, 12.538], [5.84, 7.008, 12.31], [14.746, 10.206, 2.926], [3.677, 1.883, 10.514], [10.389, 13.225, 6.012], [2.959, 5.798, 5.875], [11.588, 12.905, 13.147], [6.25, 6.36, 1.865], [14.273, 9.75, 8.927], [5.126, 1.344, 14.307], [1.504, 6.383, 14.521], [4.632, 0.858, 3.18], [0.102, 0.352, 13.85], [5.429, 2.683, 7.16], [13.679, 4.382, 9.298], [8.035, 14.047, 2.326], [4.825, 12.017, 10.762], [1.737, 2.501, 4.427], [2.286, 12.394, 7.158], [3.494, 8.381, 8.942], [13.333, 13.898, 6.886], [9.477, 6.815, 13.712], [4.142, 9.897, 6.478], [6.262, 9.185, 1.325], [12.046, 3.13, 5.443], [3.983, 7.873, 14.324], [12.853, 6.802, 1.514], [2.634, 13.669, 4.217], [12.976, 12.693, 9.456], [11.448, 6.02, 10.033], [1.146, 5.932, 9.879], [8.993, 1.418, 0.656], [11.565, 14.754, 10.876], [13.746, 5.21, 6.555], [10.215, 7.957, 1.319], [6.462, 0.443, 5.584], [6.93, 6.284, 5.814], [6.733, 10.798, 7.405], [9.279, 9.844, 10.899], [0.559, 13.843, 10.421], [13.906, 2.732, 1.634], [7.136, 5.249, 14.267], [8.17, 3.847, 7.379], [8.504, 9.916, 3.804], [7.651, 12.412, 5.052], [11.475, 10.453, 0.259], [3.481, 10.916, 1.317], [11.189, 10.48, 4.879], [8.951, 13.819, 9.961], [3.018, 4.808, 1.537], [9.256, 0.911, 7.401]], "Te": [[7.855, 0.59, 13.182], [8.328, 12.168, 12.242], [5.095, 13.384, 8.234], [0.942, 7.793, 7.417], [6.1, 9.502, 10.045], [11.907, 10.174, 12.039], [10.718, 5.449, 6.426], [3.402, 14.732, 12.387], [2.958, 10.301, 13.427], [2.21, 8.618, 2.49], [4.89, 7.939, 4.555], [1.215, 0.055, 7.78], [4.717, 5.846, 8.118], [1.41, 3.546, 7.06], [14.52, 1.452, 11.29], [5.244, 13.918, 1.059], [10.787, 14.656, 3.549], [2.529, 2.117, 0.908], [14.531, 11.22, 6.264], [8.491, 8.518, 6.728], [2.222, 11.135, 9.894], [0.771, 4.974, 3.307], [8.571, 5.945, 3.402], [6.694, 2.713, 1.703], [10.601, 4.015, 14.109], [1.466, 4.331, 12.548], [12.194, 12.045, 2.757], [11.609, 4.163, 2.459], [4.646, 3.93, 12.294], [4.774, 11.834, 4.059], [7.76, 5.575, 9.648], [0.188, 8.014, 11.535], [13.686, 4.311, 13.39], [14.285, 1.033, 3.941], [8.565, 11.534, 1.204], [1.297, 12.848, 1.799], [14.164, 9.404, 0.249], [12.485, 0.619, 0.159], [13.118, 7.975, 4.07], [6.397, 1.29, 9.846], [10.629, 3.222, 11.406], [14.502, 12.593, 13.17], [11.9, 8.459, 8.309], [11.92, 1.681, 8.01], [9.892, 11.51, 8.601], [4.84, 4.016, 4.579], [7.352, 9.16, 13.61], [8.805, 1.942, 4.658]]}}, "structure_relaxed_by_dft": {"cubic_cell_side_angstrom": 15.246, "positions_angstrom": {"Sb": [[7.705, 3.442, 11.747], [12.999, 7.053, 12.613], [6.072, 7.462, 12.919], [14.995, 10.216, 2.71], [3.95, 1.793, 10.772], [10.545, 13.314, 6.356], [3.014, 5.805, 6.021], [11.74, 13.209, 13.293], [6.386, 6.518, 1.978], [14.603, 9.945, 9.006], [5.249, 1.384, 14.679], [1.427, 6.306, 14.559], [4.945, 1.057, 3.239], [0.028, 0.371, 14.066], [5.642, 2.71, 7.186], [13.995, 4.477, 9.316], [8.432, 14.333, 2.454], [4.738, 12.254, 10.9], [1.73, 2.602, 4.49], [2.355, 12.69, 7.34], [3.444, 8.496, 8.972], [13.459, 13.933, 6.929], [9.751, 6.757, 13.92], [4.28, 10.053, 6.647], [6.087, 9.323, 1.326], [12.248, 3.253, 5.554], [4.0, 8.171, 14.806], [13.12, 6.744, 1.534], [3.287, 13.972, 4.704], [13.325, 12.98, 9.618], [11.787, 6.107, 10.145], [1.107, 6.053, 9.922], [9.198, 1.408, 0.739], [11.686, 14.919, 10.949], [13.87, 5.394, 6.585], [10.574, 8.004, 1.119], [6.679, 0.481, 5.62], [7.028, 6.492, 5.947], [6.943, 10.886, 7.53], [8.839, 10.101, 11.289], [0.544, 14.212, 10.529], [14.138, 2.797, 1.707], [7.272, 5.48, 14.652], [8.299, 3.994, 7.463], [8.748, 10.333, 3.523], [7.74, 12.565, 5.087], [11.965, 10.395, 0.074], [3.448, 11.401, 1.424], [11.292, 10.827, 4.96], [9.124, 13.902, 9.987], [2.928, 4.851, 1.415], [9.452, 1.157, 7.516]], "Te": [[8.008, 0.671, 13.586], [8.186, 12.61, 12.353], [5.012, 13.621, 8.38], [0.948, 7.959, 7.53], [6.119, 9.758, 10.197], [11.791, 10.422, 12.468], [11.054, 5.74, 6.446], [3.626, 15.087, 12.76], [2.967, 10.557, 13.809], [2.333, 9.06, 2.778], [4.909, 8.085, 4.733], [1.219, 0.015, 7.901], [4.714, 5.985, 8.272], [1.544, 3.514, 7.149], [14.743, 1.482, 11.498], [5.472, 14.33, 1.194], [11.089, 14.769, 3.746], [2.565, 2.142, 0.952], [14.726, 11.355, 6.434], [8.624, 8.635, 6.937], [2.153, 11.293, 10.243], [0.848, 5.063, 3.348], [8.686, 6.318, 3.537], [6.971, 2.763, 1.887], [10.86, 4.086, 14.32], [1.61, 4.252, 12.656], [12.626, 12.479, 3.102], [11.844, 4.325, 2.532], [4.644, 3.959, 12.471], [5.103, 11.902, 4.072], [7.9, 5.524, 9.779], [0.194, 8.06, 11.668], [14.174, 4.73, 13.902], [14.489, 1.26, 4.094], [9.065, 11.949, 1.145], [1.564, 13.332, 2.528], [14.609, 9.335, 0.043], [12.862, 0.641, 0.29], [13.352, 8.215, 3.966], [6.659, 1.36, 10.055], [10.691, 3.219, 11.735], [14.6, 12.953, 13.387], [12.177, 8.577, 8.689], [12.185, 1.669, 8.003], [10.043, 11.472, 8.941], [4.959, 4.123, 4.711], [7.674, 9.464, 14.148], [9.033, 1.896, 4.781]]}}, "structure_as_vasp_had_left_it": {"cubic_cell_side_angstrom": 15.235, "positions_angstrom": {"Sb": [[7.68, 3.448, 11.757], [12.984, 7.11, 12.629], [6.149, 7.379, 12.831], [15.039, 10.253, 2.775], [3.899, 1.847, 10.776], [10.538, 13.318, 6.347], [2.999, 5.807, 5.999], [11.782, 13.216, 13.314], [6.384, 6.488, 1.953], [14.581, 9.946, 9.023], [5.256, 1.399, 14.669], [1.436, 6.333, 14.57], [4.876, 0.988, 3.237], [0.053, 0.384, 14.075], [5.608, 2.689, 7.178], [13.938, 4.487, 9.349], [8.427, 14.291, 2.439], [4.758, 12.263, 10.928], [1.714, 2.58, 4.522], [2.34, 12.678, 7.372], [3.439, 8.481, 8.957], [13.451, 13.992, 6.939], [9.815, 6.763, 13.966], [4.224, 10.027, 6.607], [6.092, 9.296, 1.245], [12.211, 3.253, 5.553], [4.06, 8.12, 14.694], [13.17, 6.784, 1.578], [3.238, 13.942, 4.611], [13.305, 12.994, 9.62], [11.747, 6.156, 10.168], [1.091, 6.041, 9.925], [9.221, 1.412, 0.709], [11.702, 14.952, 10.982], [13.839, 5.394, 6.606], [10.602, 8.025, 1.191], [6.652, 0.456, 5.618], [7.017, 6.457, 5.943], [6.867, 10.914, 7.527], [8.872, 10.099, 11.264], [0.541, 14.223, 10.54], [14.127, 2.784, 1.703], [7.34, 5.434, 14.636], [8.283, 3.952, 7.459], [8.737, 10.249, 3.617], [7.723, 12.57, 5.073], [11.935, 10.457, 0.12], [3.512, 11.369, 1.348], [11.299, 10.791, 4.997], [9.118, 13.96, 10.032], [2.936, 4.869, 1.452], [9.42, 1.07, 7.464]], "Te": [[8.013, 0.671, 13.55], [8.153, 12.587, 12.351], [5.057, 13.611, 8.385], [0.913, 7.942, 7.539], [6.106, 9.753, 10.192], [11.78, 10.409, 12.479], [11.014, 5.744, 6.445], [3.589, 15.082, 12.722], [3.03, 10.513, 13.696], [2.379, 9.024, 2.697], [4.898, 8.045, 4.713], [1.251, 0.045, 7.911], [4.7, 5.964, 8.265], [1.502, 3.526, 7.168], [14.73, 1.511, 11.514], [5.463, 14.298, 1.162], [11.072, 14.747, 3.707], [2.589, 2.153, 0.955], [14.755, 11.389, 6.458], [8.587, 8.663, 6.866], [2.146, 11.339, 10.176], [0.812, 5.029, 3.347], [8.679, 6.278, 3.534], [6.96, 2.736, 1.83], [10.884, 4.041, 14.373], [1.597, 4.267, 12.671], [12.616, 12.43, 3.104], [11.845, 4.336, 2.533], [4.65, 3.991, 12.508], [5.084, 11.86, 4.032], [7.883, 5.518, 9.758], [0.22, 8.074, 11.674], [14.156, 4.763, 13.914], [14.462, 1.241, 4.096], [9.016, 11.853, 1.183], [1.56, 13.296, 2.406], [14.601, 9.385, 0.101], [12.862, 0.572, 0.321], [13.379, 8.232, 4.03], [6.605, 1.384, 10.042], [10.688, 3.262, 11.754], [14.638, 12.942, 13.375], [12.132, 8.614, 8.68], [12.148, 1.655, 8.011], [9.97, 11.553, 8.874], [4.931, 4.106, 4.687], [7.768, 9.385, 14.069], [9.012, 1.875, 4.733]]}}, "notes_on_the_results": {"why_null": "Values of youngs_modulus_gpa, bulk_modulus_gpa and shear_modulus_gpa that aren't known to be sound are left out."}, "run_times": ["melt and quench on a learned NEP in LAMMPS, and an anneal on PET-MAD-S 1.6, 6 runs (100 atoms): 1,256 to 1,446 s each on 4 vCPUs (AMD EPYC, Intel Xeon).", "r²SCAN+rVV10 relaxation in our DFT code, 6 runs (100 atoms): 59 to 474 s each on 8 vCPUs (AMD EPYC, Intel Xeon).", "r²SCAN optical spectrum and HSE06 levels in our DFT code, 6 runs (100 atoms): 127 to 314 s each on 16 vCPUs (AMD EPYC, Intel Xeon)."]}